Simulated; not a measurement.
{"film": "amorphous Ga–Zn oxide (Ga:Zn = 2:1)", "defect": "one H in an oxygen vacancy", "method": "Plane-wave PAW DFT in VASP 6.6.1, with the potentials In_d, Ga_d_GW, Zn, O and H, at 450 eV, in a periodic amorphous cell of about 72 metal atoms, made self-consistent at the one k-point (¼, ¼, ¼). Each run begins with a rough one in PBEsol, which in a charged cell gives a BRMIX warning, as it starts from neutral atoms. Every run is a single point at a structure that r²SCAN relaxed in our DFT code, in a cell that a learned potential had quenched. A defect's structure is a minimum from a search about one site. It needn't be the lowest there, nor its charge the stable one. The cell has one defect for about 100 O, and a uniform background cancels any charge. Its O are matched to the perfect film's by the least movement, which also names any vacant site, and a distance from the defect is from the nearest of that site and its H. r²SCAN and LAK are meta-GGAs, and HSE06 is a screened hybrid. A quadrupole coupling, as NMR sees it, is C_Q = eQV_zz/h, where V_zz is the largest principal value in size of the electric field gradient at the nucleus, with the atoms at rest and no spin. η is that tensor's asymmetry, from 0 to 1, and near 1 the sign of C_Q means little. Q is 2.85783 for ²H, −25.58 for ¹⁷O, 772 for ¹¹⁵In, 107 for ⁷¹Ga and 122 for ⁶⁷Zn, in mb (Pyykkö, Mol. Phys. 116, 1328, 2018), the last good to 8%. The cores are frozen, so their polarisation is left out. The atoms described are any H, any hydroxyl's O, the nearest metal to any H on metal and, where electrons are trapped, the nearby metal or pair of metals whose spheres gain most s electrons in r²SCAN. Beside an H, those must also match the metals that hold the electrons in our DFT code. If that leaves no O or no metal, the most changed one is added, which is that within 4 Å whose 1s level the defect moves most, up or down. In, Ga and Zn count as bonded to O within 2.65, 2.35 and 2.5 Å, and to H within 2.45, 2.2 and 2.25, and H to O within 1.3.", "film's_making": "The film is modelled by 8 cubic, periodic and stoichiometric cells of 168 atoms, with no surface and no hydrogen of their own. A learned potential cooled each from a melt, at 10 K/ps from 1,900 to 700 K, at no pressure. r²SCAN relaxed the cells to zero pressure, though a cube keeps a shear stress of about 1 GPa, and aged them: it put a vacancy (neutral, and +2) or a proton at each O, or a hydride beside each metal atom, relaxed, undid that and relaxed again, and kept any form that was over 0.04 eV lower with no O–O or metal–metal bond. A wider search can still find lower ones. A sputtered or ALD film isn't made so, and its structure may differ.", "known_errors": "Against PySCF's r²SCAN with all electrons in 11 small molecules, the gradients at In, Ga and Zn were on average 10 to 12% too small with the usual potentials, and 2 to 4% with semicore ones, which free the next s and p shells. With either they were about 4% too small at O, and 3% too large at H. In four cells of amorphous InGaZnO₄, semicore potentials raised In's by 10%, Ga's by 9% and Zn's by 4%. No value here is corrected for that. In five defects' cells with the usual potentials, a cutoff of 600 eV or four k-points moved an element's in r²SCAN by under 1% on average. No larger cell was tried, and no second code has repeated a film.", "lab_check": "Against seven measured couplings of Zn, Ga and O in crystalline oxides and hydroxides, r²SCAN's median miss was 20%, which misses our bar of 15%, LAK's 20% and HSE06's 18%. r²SCAN's were 20 to 26% too small at three Ga, 43% at the one Zn, and up to 17% too large at three O. With semicore potentials, which we tried afterwards, its median miss was 18%. We found none at In or H, or in a film.", "series": "Quadrupole couplings: single H atoms in oxygen vacancies in amorphous Ga–Zn oxide (Ga:Zn = 2:1)", "cell": {"name": "cell 7, site 136", "atoms_with_no_defect": "Ga48 Zn24 O96", "side_Å": 12.9, "film's_density_g/cm³": 5.08}, "charge": "−1", "hydrogen_is": "H on metal", "metals_about_the_vacant_site_in_the_perfect_film": "Ga2Zn", "atoms_within_4_Å_of_the_defect_or_described_below,_by_their_numbers_in_this_cell,_xyz_in_Å": "the vacant site: 0.09 1.62 3.18; H 167: 0.00 0.00 0.00; Ga 12: 0.68 2.89 2.68; Ga 7: 0.54 1.60 4.73; Ga 24: 0.80 -0.75 1.18; Ga 33: 0.51 0.49 -1.60; Zn 66: -1.59 1.05 2.12; O 124: -0.43 2.41 1.30; O 131: -0.29 -0.42 2.60; O 153: -1.35 0.67 -2.08; O 160: 1.32 2.01 -0.90; O 103: -2.37 2.45 3.28; O 142: 0.89 -2.44 0.42; O 165: 1.28 -1.08 -2.07; O 132: -0.60 0.30 5.50; O 109: -2.66 0.20 0.72; O 105: 2.24 0.71 4.73; O 76: 2.37 0.29 1.51; O 72: 2.29 3.15 1.84; Ga 47: -2.74 1.03 -0.89; O 93: -0.05 4.70 3.10; Ga 32: 2.52 1.93 0.48; Ga 31: -1.83 4.19 3.51; O 97: 0.41 2.91 6.14; Ga 15: 0.90 -2.80 -1.46; Zn 56: -0.59 3.26 -0.44; Ga 14: 3.09 -0.06 3.26; O 146: -2.84 -0.58 3.41; Ga 0: -1.30 -1.77 3.43; Ga 20: -3.22 -1.50 1.12; O 157: 0.89 1.21 -3.46; O 80: -3.16 -2.17 -0.60; O 98: -2.61 2.83 -0.59", "about_this_form": ["Its H is bonded as at charge +1, and metals nearby trap the two further electrons. Except in Ga-rich films with no In, such forms nearly always lie over their site's form at +1 in HSE06, even with the Fermi level at the conduction edge.", "The film doesn't go back once this defect is undone, so its changes include a lasting rearrangement."], "nuclei": [{"nucleus": "²H of atom 167", "is": "an H on metal", "neighbours_(and_how_many_O_each_metal_has)": "Ga at 1.61 Å (3 O), Ga at 1.75 Å (4 O); nearest O at 2.57 and 2.57 Å", "C_Q_MHz": {"r²SCAN": 0.089, "LAK": 0.092, "HSE06": 0.091}, "η": {"r²SCAN": 0.25, "LAK": 0.25, "HSE06": 0.26}}, {"nucleus": "¹⁷O of atom 157", "is": "the most changed O within 4 Å", "neighbours_(and_how_many_O_each_metal_has)": "Ga at 1.86 Å (4 O), Ga at 2.03 Å (4 O), Zn at 2.03 Å (5 O), Zn at 2.07 Å (5 O)", "from_the_defect_Å": 3.77, "in_the_perfect_film": "Ga at 1.81 Å (4 O), Zn at 1.93 Å (4 O), Zn at 1.95 Å (4 O)", "moved_from_there_Å": 0.3, "in_the_perfect_film_in_r²SCAN": {"C_Q_MHz": -3.89, "η": 0.93}, "C_Q_MHz": {"r²SCAN": -2.72, "LAK": 2.61, "HSE06": -2.8}, "η": {"r²SCAN": 0.99, "LAK": 0.98, "HSE06": 0.97}}, {"nucleus": "⁷¹Ga of atom 24", "is": "the nearest metal to an H on metal", "neighbours": "O at 1.82, 1.86 and 1.91 Å; H at 1.61 Å; nearest metal Ga at 3.06 Å", "from_the_defect_Å": 1.61, "in_the_perfect_film": "O at 1.80, 1.84, 1.89 and 1.90 Å; nearest metal Ga at 2.97 Å", "moved_from_there_Å": 0.46, "in_the_perfect_film_in_r²SCAN": {"C_Q_MHz": -13.1, "η": 0.74}, "C_Q_MHz": {"r²SCAN": -13.0, "LAK": -13.1, "HSE06": -13.7}, "η": {"r²SCAN": 0.5, "LAK": 0.51, "HSE06": 0.51}}, {"nucleus": "⁷¹Ga of atom 7", "is": "a metal with a share of the trapped electrons", "neighbours": "O at 1.90, 1.92 and 1.93 Å; nearest metal Ga at 2.42 Å", "from_the_defect_Å": 1.61, "in_the_perfect_film": "O at 1.80, 1.86, 1.88 and 1.88 Å; nearest metal Ga at 3.18 Å", "moved_from_there_Å": 0.31, "s_electrons_gained_in_r²SCAN": 0.1, "in_the_perfect_film_in_r²SCAN": {"C_Q_MHz": -9.7, "η": 0.71}, "C_Q_MHz": {"r²SCAN": -23.9, "LAK": -25.3, "HSE06": -25.0}, "η": {"r²SCAN": 0.52, "LAK": 0.48, "HSE06": 0.5}}, {"nucleus": "⁷¹Ga of atom 12", "is": "a metal with a share of the trapped electrons", "neighbours": "O at 1.83, 1.83 and 2.00 Å; nearest metal Ga at 2.42 Å", "from_the_defect_Å": 1.48, "in_the_perfect_film": "O at 1.80, 1.80, 1.86 and 1.93 Å; nearest metal Zn at 2.79 Å", "moved_from_there_Å": 0.58, "s_electrons_gained_in_r²SCAN": 0.09, "in_the_perfect_film_in_r²SCAN": {"C_Q_MHz": -17.4, "η": 0.54}, "C_Q_MHz": {"r²SCAN": 26.6, "LAK": 27.3, "HSE06": 27.8}, "η": {"r²SCAN": 0.81, "LAK": 0.86, "HSE06": 0.82}}], "other_atoms_within_4_Å": {"columns": "the atom (and its neighbours), its distance from the defect in Å, C_Q in MHz in the perfect film in r²SCAN, the same here in r²SCAN, LAK and HSE06, and η here in r²SCAN", "rows": ["Ga 33 (4 O and 1 H, was 4 O) 1.75 11.1 -18.7 -18.8 -19.6 0.26", "Zn 66 (5 O) 2.07 17.0 -11.2 -11.4 -11.5 0.64", "O 124 (GaZn2) 2.10 4.25 4.32 4.06 4.43 0.58", "O 131 (Ga2Zn) 2.16 5.19 -3.84 -3.68 -4.00 0.99", "O 153 (Ga3) 2.57 5.92 5.13 4.81 5.29 0.24", "O 160 (Ga2Zn2, was Ga2Zn) 2.57 5.69 4.92 4.74 5.03 0.69", "O 103 (Ga2Zn) 2.60 5.70 5.56 5.14 5.77 0.39", "O 142 (Ga3) 2.63 5.50 4.85 4.43 5.11 0.59", "O 165 (Ga2Zn) 2.66 5.39 4.67 4.18 4.89 0.74", "O 132 (Ga2Zn) 2.76 4.35 5.85 5.54 5.98 0.57", "O 109 (Ga2Zn) 2.76 5.08 5.19 4.75 5.39 0.73", "O 105 (Ga3) 2.80 5.88 5.75 5.36 5.97 0.69", "O 76 (Ga3) 2.82 6.31 6.26 5.88 6.44 0.10", "O 72 (Ga2Zn) 2.99 4.96 4.68 4.24 4.95 0.42", "Ga 47 (4 O) 3.06 13.5 13.9 13.8 14.4 0.60", "O 93 (Ga2Zn2) 3.08 3.18 -2.99 -2.87 -3.10 0.86", "Ga 32 (4 O) 3.21 15.2 -15.1 -15.1 -15.8 0.99", "Ga 31 (4 O) 3.23 19.9 16.8 16.7 17.1 0.39", "O 97 (Ga2Zn) 3.24 5.68 5.34 4.97 5.57 0.17", "Ga 15 (4 O) 3.28 -10.4 -9.1 -9.1 -9.3 0.89", "Zn 56 (5 O, was 4 O) 3.34 24.8 15.7 16.3 -16.3 0.99", "Ga 14 (4 O) 3.44 -14.9 -17.8 -17.8 -18.6 0.22", "O 146 (Ga2Zn, was Ga2) 3.67 -5.81 -5.08 -4.82 -5.27 0.30", "Ga 0 (5 O, was 4 O) 3.68 25.5 16.4 16.6 16.9 0.59", "Ga 20 (4 O) 3.73 18.8 -14.6 -14.7 -15.0 0.89", "O 80 (Ga2Zn) 3.88 5.39 5.51 5.06 5.73 0.06", "O 98 (Ga2Zn) 3.89 5.80 6.12 5.71 6.29 0.34"]}, "run_times": ["r²SCAN ground state, with core levels and field gradients, in VASP, 2 runs (168 atoms): 381 to 568 s each on 16 vCPUs (AMD EPYC, Intel Xeon).", "LAK ground state, with core levels and field gradients, in VASP (168 atoms): 529 s on 16 vCPUs (Intel Xeon).", "HSE06 ground state, with core levels and field gradients, in VASP (168 atoms): 3,667 s on 16 vCPUs (AMD EPYC)."]}